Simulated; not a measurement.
{"formula": "Mg5AuIn", "space_group": "P4/mmm", "property": "optical response and colour of a metal", "method": {"name": "r²SCAN", "program": "dft", "known_error": "In our tests on 21 metals, its reflectance near 633 nm missed the measured one by 4 percentage points in the median, but by 19 to 28 in copper, TiN and AuAl₂, and in an earlier test by 38 in VN."}, "notes": ["The spectrum is that of independent particles, without local fields or spin–orbit coupling. The free electrons' damping isn't calculated, but taken as 0.1 eV. The transitions between bands are smeared by 0.1 eV, and their lifetimes, which would smooth peaks and dips, are left out.", "A reflectance is a flat surface's at normal incidence, and the colour is that of its mirror reflection in daylight. They and ε are means over polarisations. The film is free-standing and has that mean ε, and the sunlight is AM1.5G. The sphere is far smaller than the wavelength, and a value for a range is a mean over photon energy. The dip is the lowest clear local minimum from 390 to 750 nm, and its place is only rough.", "The lowest plasmon is taken as the first energy at which ε₁ rises through zero with an ε₂ under 2, or under 5 if that zero is sharp. The strongest peak of energy loss can lie far higher. Over 8 eV ε₁ often grazes zero, so the plasmon can be many eV wide, and another zero could have counted. Its energy hasn't been tested against measurement."], "values": {"unscreened_plasma_energy_of_free_electrons_eV": 6.03, "least_unscreened_plasma_energy_over_polarisations_eV": 5.47, "polarisation_of_plasmon_and_onset": "across c", "lowest_plasmon_eV": 10.85, "interband_onset_eV": null, "reflectance_percent": {"450 nm": 75, "550 nm": 68, "633 nm": 73, "650 nm": 72}, "permittivity_at_633_nm": {"ε1": -19, "ε2": 28}, "dip_in_reflectance": {"wavelength_nm": 540, "reflectance_percent": 68}, "interband_ε2": {"0.5 eV": 47, "0.75 eV": 47, "1 eV": 25, "1.25 eV": 30, "1.5 eV": 33, "2 eV": 25, "3 eV": 9.0, "5 eV": 1.6}, "plasmonic_quality_−ε1/ε2_at_633_nm": 0.68, "colour_CIELAB": {"L*": 87, "a*": 4, "b*": -4, "C*": 5}, "sunlight_absorbed_by_an_opaque_piece_percent": 27, "daylight_through_a_10_nm_film_percent": 17, "width_of_hyperbolic_range_eV": 0.0, "absorption_of_a_small_sphere_in_water_um2_per_um3": {"400 to 700 nm": 10, "700 to 1350 nm": 4.0}, "mean_interband_ε2_from_800_to_2500_nm": 35}, "structure": {"cell": {"a": 4.611, "c": 7.126}, "sites": [["Mg", "1a", 0, 0, 0], ["Mg", "4i", 0, 0.5, 0.2904], ["Au", "1b", 0, 0, 0.5], ["In", "1c", 0.5, 0.5, 0]], "relaxed_in": "r²SCAN", "starting_structure": "a calculated one from the Alexandria database"}, "ground_state": {"method": "r²SCAN", "program": "dft", "energy_above_hull_meV_per_atom": 1, "magnetic_order": "none"}, "notes_on_the_results": {"notes": ["The free electrons' plasma energy is 6.03 eV (6.3 across c and 5.5 along c). The plasmon is given for light polarised across c, where the crystal conducts best. With the transitions between bands, the lowest plasmon lies at 10.85 eV, where that polarisation's ε₁ rises through zero and ε₂, with the free electrons' part, is 0.52.", "Up to 8 eV, the mean ε₂ of the transitions between bands has a local peak of 36 at 1.4 eV. For light polarised across c, the ε₂ of the transitions between bands is already over 1 at 0.3 eV, the lowest energy that is looked at, so no onset is given. A clear window, in which it stays under 1 just above the plasmon, is looked for only where the plasmon lies under 5 eV.", "The absorption of a small sphere of it in water has no strong, clear peak between 0.5 and 5 eV, but rises to 283 μm² per μm³ by 5 eV. The sphere's plasmon needs ε₁ near −3.5 and a small ε₂."]}, "run_times": {"this_property": ["r²SCAN single point with independent-particle optics (7 atoms, 384 k-points, 44 empty bands): 5.0 min on 4 vCPUs (AMD EPYC)."]}}